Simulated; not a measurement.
{"formula": "In3GaP4", "space_group": "P-43m", "property": "surface energy and band edges", "of": {"face": "(2 1 0)", "termination": "half a plane of InGa, with P at 0.62 Å beneath it as cut"}, "method": {"name": "r²SCAN on a slab, with HSE06 for the band edges that are marked so", "program": "dft", "known_error": "In our tests on ten faces, ionisation energies were on average 0.4 eV off in HSE06 and 0.8 in r²SCAN, and up to 1.1 and 1.7 too low (MgO), and seven faces' affinities 0.3 and 0.4 eV off on average, and up to 0.9 and 1.2; the surface energy is untested."}, "notes": ["The cut leaves half of one plane on each side, and a face that ends in a whole plane can have very different values.", "The cut breaks 8.0 In–P (2.55 Å) and 2.7 Ga–P (2.40 Å) bonds per nm², for the two new faces together.", "The slab is bare and stoichiometric. A learned potential (PET-OMat) chose its cut and starting positions, from which r²SCAN relaxed it, with its middle held. A reconstruction may have been missed.", "The remaining notes are on the crystal's structure and ground state.", "The gap in r²SCAN is typically 20 to 30% too narrow, by our tests."], "caution": "Some of these results are doubtful; see the notes after them.", "values": {"surface_energy_J_per_m2": 1.02, "ionisation_energy_eV": 5.19, "electron_affinity_eV": 3.97, "ionisation_energy_hse06_eV": 5.38, "electron_affinity_hse06_eV": 3.81, "gap_at_face_eV": 1.22, "tensile_surface_stress_averaged_over_directions_N_per_m": 0.8, "outer_atoms_move_out_from_slab_middle_A": {"In": -0.66, "Ga": -0.92}}, "structure": {"cell": {"a": 5.792}, "sites": [["In", "3c", 0, 0.5, 0.5], ["Ga", "1a", 0, 0, 0], ["P", "4e", 0.2388, 0.2388, 0.2388]], "relaxed_in": "r²SCAN", "starting_structure": "a calculated one from the Alexandria database", "slab": {"atoms": 96, "thickness_A": 15.5, "surface_cell": {"a": 11.58, "b": 12.95, "gamma": 90.0}}}, "ground_state": {"method": "r²SCAN", "program": "dft", "energy_above_hull_meV_per_atom": 19, "magnetic_order": "none"}, "notes_on_the_results": {"notes": ["Relaxing forms new P–P bonds of 2.25 Å.", "It moves In atoms by up to 1.4 Å, so the values are of a face that has rearranged, and may no longer end as it was cut.", "Another cut of this face gives 0.96 J/m², as the mean of its two sides.", "Another cut of this face gives 1.01 J/m², as the mean of its two sides."]}, "run_times": {"this_property": ["The learned potential PET-OMat, first guess at the structure, which DFT may not use (8 atoms): 8 s on 4 vCPUs (Intel Xeon).", "The learned potential PET-OMat, screening and relaxations of candidate slabs, 3 runs (at most 128 atoms): from 53 s (1 face) to 4.1 min (9 faces) on 16 vCPUs (Intel Xeon), summing to 6.0 min.", "r²SCAN single point, 18 runs: from 15 s (40 atoms, 12 k-points, cell with vacuum) to 5.8 min (96 atoms, 25 k-points, cell with vacuum) on 16 vCPUs (AMD EPYC), summing to 22 min.", "r²SCAN single point, 13 runs: from 5 s (8 atoms, 80 k-points) to 61 s (32 atoms, 8 k-points, cell with vacuum) on 4 vCPUs, summing to 4.5 min.", "r²SCAN relaxation in a fixed cell, 2 runs (24 atoms, cell with vacuum): 22 s (9 k-points, 4 steps) and 49 s (6 k-points, 5 steps) on 4 vCPUs (Intel Xeon).", "r²SCAN relaxation in a fixed cell, 8 runs (cell with vacuum): from 9 s (32 atoms, 9 k-points, 2 steps) to 6.0 min (96 atoms, 12 k-points, 6 steps) on 16 vCPUs (AMD EPYC), summing to 15 min.", "r²SCAN relaxation in a fixed cell (32 atoms, 6 k-points, cell with vacuum, 8 steps): 4 s on one H100 GPU.", "r²SCAN single point with band energies, 5 runs (cell with vacuum): from 27 s (32 atoms, 16 k-points, bands at 20 k-points) to 7.3 min (96 atoms, 25 k-points, bands at 14 k-points) on 16 vCPUs (AMD EPYC), summing to 12 min.", "r²SCAN single point with band energies, 2 runs (8 atoms, bands at 1 k-point): 4 s (5×5×5 k-mesh) and 4 s (32 k-points) on 4 vCPUs (AMD EPYC).", "HSE06 single point with band energies (8 atoms, 5×5×5 k-mesh, bands at 2 k-points): 61 s on 16 vCPUs (Intel Xeon).", "HSE06 single point, 3 runs (cell with vacuum): from 2.9 min (24 atoms, 9 k-points) to 3.2 min (24 atoms, 6 k-points) on 16 vCPUs (AMD EPYC), summing to 8.9 min.", "HSE06 single point, 2 runs (64 atoms, cell with vacuum): 27 min (4 k-points) and 28 min (2 k-points) on 32 vCPUs (AMD EPYC).", "Together these used 47 vCPU-hours and 4 s of an H100.", "These runs were for 6 cuts of its faces together."]}}